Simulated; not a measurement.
{"material": "LaGaO₃/La₀.₅Bi₀.₅Al₀.₂₅Sc₀.₇₅O₃ on La₀.₅Bi₀.₅Al₀.₂₅Sc₀.₇₅O₃(001)", "family": "junctions of perovskite oxides", "design": {"substrate": "La0.5Bi0.5Al0.25Sc0.75O3", "face": "001", "first": "LaGaO3", "second": "La0.5Bi0.5Al0.25Sc0.75O3"}, "junction": "LaGaO₃/La₀.₅Bi₀.₅Al₀.₂₅Sc₀.₇₅O₃ on La₀.₅Bi₀.₅Al₀.₂₅Sc₀.₇₅O₃(001)", "structure": "perovskite", "substrate": "La₀.₅Bi₀.₅Al₀.₂₅Sc₀.₇₅O₃", "face": "(001)", "method": {"program": "dft", "version": "0.2.0 for most permittivities and relaxations of superlattices", "settings": "PAW at 520 eV. Each layer is relaxed in r²SCAN as a strained bulk crystal. Its band edges are those of a dielectric-dependent hybrid, which is PBE0 with its share of exact exchange set once to the inverse of the layer's electronic permittivity in r²SCAN. r²SCAN adds the shifts from a finer k-mesh and from spin–orbit coupling. The potentials at the atoms of an r²SCAN superlattice line up the two layers, whose middles are held while the interfaces relax, and the barriers are the mean of its two interfaces'."}, "check_against_measurements": {"summary": "The barrier for holes was compared with five measured junctions (Schafranek et al., 2011; Treske et al., 2015; Baniecki et al., 2017; Kim et al., 2019; Hoffmann et al., 2026), which are too few for a verdict. Two of the five are photoemission values that their authors think 0.3 and 0.4 eV too small, and two more junctions were left out since laboratories disagree. Its mean error was 0.58 eV in a value, more than the measured values' mean size of 0.34 eV, and 0.43 eV in a change between two junctions, which beats predicting no change (0.73 eV) only through one of the five. Two barriers calculated as 1.1 eV were measured as 0.16 and 0.30 eV, and one calculated as −0.54 eV as 0.15 eV. HSE06, which hadn't been chosen beforehand, did better on the same five, with 0.37 eV in a value and 0.16 eV in a change. The barrier for electrons did worse than predicting no change, with a mean error of 1.2 eV on six junctions, whose values were derived from valence offsets and gaps, or from tunnelling fits that their authors call underestimates (Kim et al., 2017 and 2019; Cho et al., 2021). Alloys and the gaps are unchecked.", "properties": {"barrier for holes": {"bar": "missed, with too few cases, an error in a change of 0.43 eV, against a bar of 0.35 and 0.73 for predicting no change, and an error in a value of 0.58 eV, against a bar of 0.17", "least_change_taken_as_resolved": "0.75 eV"}}, "failed": {"barrier for electrons": "an error in a change of 0.83 eV, against a bar of 0.13 and 0.27 for predicting no change"}}, "warnings": "An alloy is one small ordered cell, the interfaces are undoped, and the atoms don't vibrate. Whether a layer could be grown, or would relax its strain, separate or take another structure, is untested. Each bulk layer keeps a centre of inversion, so a ferroelectric is calculated unpolarised. The superlattice's free planes can polarise. In five junctions with a titanate, barring their moves in the plane changed the r²SCAN line-up by up to 0.05 eV. Relaxed in the DFT code's r²SCAN, eleven alloys' lattice constants lay from 0.1% below to 0.8% above the interpolated ones, so an alloy's strains can be out by that much. Two B cations in equal amounts are in rock-salt order, whose gap may be far from a random alloy's. The layers share an AO plane at one interface and a BO₂ plane at the other, and the barriers are the mean of the two. Those planes leave no charge even where the cations' valences differ, so any electron gas is left out.", "definitions": "The barrier for electrons is the second layer's conduction edge less the first's, and that for holes is the first's valence edge less the second's. Of the four methods, the last is the result, and the only one that the check against measurements speaks of. The substrate only sets the lattice in the plane. Strain is positive under tension, against a lattice that in an alloy is interpolated linearly between calculated ones.", "barriers_from_the_first_layer_into_the_second_eV": {"r²SCAN": {"electrons": -0.144, "holes": -0.38}, "HSE06": {"electrons": -0.192, "holes": -0.652}, "dielectric-dependent hybrid": {"electrons": -0.213, "holes": -0.719}, "that hybrid with spin–orbit coupling": {"electrons": -0.717, "holes": -0.712}}, "calculated_alignment": "straddling (type I)", "layers": [{"material": "LaGaO₃", "is_an_ordered_model_of_an_alloy": false, "strains_along_the_cell_vectors_in_the_plane_percent": [2.11, 2.11], "principal_strains_in_the_plane_percent": [2.11, 2.11], "strain_along_the_growth_percent": -1.84, "mean_bonds_A": {"Ga–O": 1.999}, "mean_B_O_B_angles_degrees": {"in the plane": 159.8, "across the plane": 155.2}, "electronic_permittivity_r2scan": 4.65, "share_of_exact_exchange": 0.215, "orbitals_of_the_edges_r2scan": {"valence": {"O 2p": 0.936, "La 5p": 0.015, "La 5d": 0.035, "La 4f": 0.009}, "conduction": {"O 2s": 0.249, "O 2p": 0.1, "Ga 4s": 0.511, "La 5s": 0.013, "La 6s": 0.077, "La 5d": 0.043, "La 4f": 0.007}}, "gap_eV": {"r²SCAN": 4.104, "HSE06": 5.126, "dielectric-dependent hybrid": 5.503, "that hybrid with spin–orbit coupling": 5.504}, "structure_before_relaxing_A": {"symbols": ["O", "O", "O", "O", "O", "O", "O", "O", "O", "O", "O", "O", "Ga", "Ga", "Ga", "Ga", "La", "La", "La", "La"], "cell": [[5.625, 0.0, 0.0], [0.0, 5.625, 0.0], [0.0, 0.0, 7.69321]], "positions": [[1.265625, 1.546875, -0.192353], [4.078125, 1.265625, 0.192353], [1.546875, 4.359375, -0.192353], [4.359375, 4.078125, 0.192353], [0.281217, 0.0, 1.923303], [2.531283, 2.8125, 1.923303], [1.265625, 1.546875, 4.038958], [4.078125, 1.265625, 3.654253], [1.546875, 4.359375, 4.038958], [4.359375, 4.078125, 3.654253], [-0.281217, 0.0, 5.769908], [3.093717, 2.8125, 5.769908], [0.0, 0.0, 0.0], [2.8125, 2.8125, 0.0], [0.0, 0.0, 3.846605], [2.8125, 2.8125, 3.846605], [2.8125, 0.0, 1.923303], [0.0, 2.8125, 1.923303], [2.8125, 0.0, 5.769908], [0.0, 2.8125, 5.769908]]}, "structure_after_relaxing_A": {"symbols": ["O", "O", "O", "O", "O", "O", "O", "O", "O", "O", "O", "O", "Ga", "Ga", "Ga", "Ga", "La", "La", "La", "La"], "cell": [[5.625, 0.0, 0.0], [0.0, 5.625, 0.0], [0.0, 0.0, 7.646988]], "positions": [[1.270447, 1.547488, 7.350927], [4.082947, 1.265012, 0.296061], [1.542053, 4.359988, 7.350927], [4.354553, 4.077512, 0.296061], [0.414741, 0.072809, 1.911747], [2.397759, 2.885309, 1.911747], [1.270447, 1.547488, 4.119555], [4.082947, 1.265012, 3.527433], [1.542053, 4.359988, 4.119555], [4.354553, 4.077512, 3.527433], [5.210259, -0.072809, 5.735241], [3.227241, 2.739691, 5.735241], [0.0, 0.0, 0.0], [2.8125, 2.8125, 0.0], [0.0, 0.0, 3.823494], [2.8125, 2.8125, 3.823494], [2.842384, -0.144436, 1.911747], [-0.029884, 2.668064, 1.911747], [2.782616, 0.144436, 5.735241], [0.029884, 2.956936, 5.735241]]}}, {"material": "La₀.₅Bi₀.₅Al₀.₂₅Sc₀.₇₅O₃", "is_an_ordered_model_of_an_alloy": true, "strains_along_the_cell_vectors_in_the_plane_percent": [0.0, 0.0], "principal_strains_in_the_plane_percent": [0.0, 0.0], "strain_along_the_growth_percent": 1.4, "mean_bonds_A": {"Al–O": 1.938, "Sc–O": 2.094}, "mean_B_O_B_angles_degrees": {"in the plane": 153.9, "across the plane": 152.9}, "electronic_permittivity_r2scan": 5.12, "share_of_exact_exchange": 0.195, "orbitals_of_the_edges_r2scan": {"valence": {"O 2p": 0.801, "Bi 6s": 0.154, "Bi 6p": 0.033}, "conduction": {"O 2s": 0.085, "O 2p": 0.083, "Sc 4s": 0.016, "Sc 3d": 0.197, "La 6s": 0.04, "La 5d": 0.048, "La 4f": 0.014, "Bi 6s": 0.016, "Bi 6p": 0.494}}, "gap_eV": {"r²SCAN": 3.58, "HSE06": 4.283, "dielectric-dependent hybrid": 4.572, "that hybrid with spin–orbit coupling": 4.074}, "structure_before_relaxing_A": {"symbols": ["O", "O", "O", "O", "O", "O", "O", "O", "O", "O", "O", "O", "Al", "Sc", "Sc", "Sc", "La", "Bi", "La", "Bi"], "cell": [[5.625, 0.0, 0.0], [0.0, 5.625, 0.0], [0.0, 0.0, 7.955]], "positions": [[1.265625, 1.546875, -0.198874], [4.078125, 1.265625, 0.198874], [1.546875, 4.359375, -0.198874], [4.359375, 4.078125, 0.198874], [0.281252, 0.0, 1.98875], [2.531248, 2.8125, 1.98875], [1.546875, 1.265625, 4.176374], [4.359375, 1.546875, 3.778626], [1.265625, 4.078125, 4.176374], [4.078125, 4.359375, 3.778626], [-0.281252, 0.0, 5.96625], [3.093752, 2.8125, 5.96625], [0.0, 0.0, 0.0], [2.8125, 2.8125, 0.0], [0.0, 0.0, 3.9775], [2.8125, 2.8125, 3.9775], [2.8125, 0.0, 1.98875], [0.0, 2.8125, 1.98875], [2.8125, 0.0, 5.96625], [0.0, 2.8125, 5.96625]]}, "structure_after_relaxing_A": {"symbols": ["O", "O", "O", "O", "O", "O", "O", "O", "O", "O", "O", "O", "Al", "Sc", "Sc", "Sc", "La", "Bi", "La", "Bi"], "cell": [[5.625, 0.0, 0.0], [0.0, 5.625, 0.0], [0.044643, -0.153092, 8.066525]], "positions": [[1.478271, 1.107872, 7.733268], [4.350627, 1.3932, 0.317689], [1.319015, 4.078708, 7.748837], [4.191372, 4.364036, 0.333258], [0.440327, 0.177139, 1.90356], [2.349936, 2.649412, 2.011309], [1.783992, 0.963219, 4.310548], [4.52316, 1.608774, 3.60018], [1.146483, 3.863134, 4.466345], [3.885651, 4.508689, 3.755978], [5.229316, -0.330232, 6.162966], [3.319707, 2.822496, 6.055216], [-0.0, -0.0, -0.0], [2.8125, 2.8125, -0.0], [0.022321, -0.076546, 4.033263], [2.834821, 2.735954, 4.033263], [2.888468, 0.040516, 1.985637], [0.023355, 2.456349, 1.890944], [2.781175, -0.193608, 6.080888], [0.021288, 3.015559, 6.175582]]}}], "superlattice": {"thicknesses_A": {"La₀.₅Bi₀.₅Al₀.₂₅Sc₀.₇₅O₃": 22.2, "LaGaO₃": 24.9}, "atoms_held": [1, 3, 6, 8, 11, 14, 17, 20, 23, 26, 29, 31, 34, 36, 39, 42, 45, 48, 51, 53, 56, 59, 63, 66, 70, 73, 76, 79, 82, 85, 89, 92, 95, 98, 102, 105, 108, 111, 115, 118], "structure_before_relaxing_A": {"symbols": ["O", "O", "O", "O", "O", "O", "O", "O", "O", "O", "O", "O", "O", "O", "O", "O", "O", "O", "O", "O", "O", "O", "O", "O", "O", "O", "O", "O", "O", "O", "O", "O", "O", "Al", "Al", "Al", "Sc", "Sc", "Sc", "Sc", "Sc", "Sc", "Sc", "Sc", "La", "La", "La", "Bi", "Bi", "Bi", "La", "La", "Bi", "Bi", "Bi", "O", "O", "O", "O", "O", "O", "O", "O", "O", "O", "O", "O", "O", "O", "O", "O", "O", "O", "O", "O", "O", "O", "O", "O", "O", "O", "O", "O", "O", "O", "O", "O", "O", "O", "O", "O", "O", "O", "O", "Ga", "Ga", "Ga", "Ga", "Ga", "Ga", "Ga", "Ga", "Ga", "Ga", "Ga", "Ga", "Ga", "La", "La", "La", "La", "La", "La", "La", "La", "La", "La", "La", "La", "La"], "cell": [[5.625, 0.0, 0.0], [0.0, 5.625, 0.0], [0.122768, -0.421003, 47.035655]], "positions": [[1.556396, 0.839961, 46.702397], [1.478271, 1.107872, 7.733268], [1.522914, 0.95478, 15.799793], [4.39527, 1.240108, 8.384214], [4.439913, 1.087016, 16.450739], [1.39714, 3.810797, 46.717966], [1.319015, 4.078708, 7.748837], [1.363658, 3.925616, 15.815362], [4.236015, 4.210944, 8.399783], [4.280658, 4.057852, 16.466308], [0.440327, 0.177139, 1.90356], [0.48497, 0.024047, 9.970085], [0.529613, -0.129045, 18.03661], [2.349936, 2.649412, 2.011309], [2.394579, 2.49632, 10.077834], [2.439222, 2.343228, 18.144359], [1.783992, 0.963219, 4.310548], [1.828635, 0.810127, 12.377073], [1.873278, 0.657035, 20.443598], [4.52316, 1.608774, 3.60018], [4.567803, 1.455682, 11.666705], [4.612446, 1.30259, 19.73323], [1.146483, 3.863134, 4.466345], [1.191126, 3.710042, 12.53287], [1.235769, 3.55695, 20.599395], [3.885651, 4.508689, 3.755978], [3.930294, 4.355597, 11.822503], [3.974937, 4.202505, 19.889028], [5.229316, 5.294768, 6.162966], [5.273959, 5.141676, 14.229491], [3.319707, 2.822496, 6.055216], [3.36435, 2.669404, 14.121741], [3.408993, 2.516312, 22.188266], [0.0, 0.0, -0.0], [0.044643, 5.471908, 8.066525], [0.089286, 5.318816, 16.13305], [2.857143, 2.659408, 8.066525], [2.901786, 2.506316, 16.13305], [0.022321, 5.548454, 4.033263], [0.066964, 5.395362, 12.099788], [0.111607, 5.24227, 20.166313], [2.834821, 2.735954, 4.033263], [2.879464, 2.582862, 12.099788], [2.924107, 2.42977, 20.166313], [2.888468, 0.040516, 1.985637], [2.933111, 5.512424, 10.052162], [2.977754, 5.359332, 18.118687], [0.023355, 2.456349, 1.890944], [0.067998, 2.303257, 9.957469], [0.112641, 2.150165, 18.023994], [2.781175, 5.431392, 6.080888], [2.825818, 5.2783, 14.147413], [0.021288, 3.015559, 6.175582], [0.065931, 2.862467, 14.242107], [0.110574, 2.709375, 22.308632], [1.393215, 1.126485, 23.79863], [1.393215, 1.126485, 31.445618], [1.393215, 1.126485, 39.092606], [4.205715, 0.844009, 24.390752], [4.205715, 0.844009, 32.03774], [4.205715, 0.844009, 39.684728], [4.082947, 1.265012, 0.296061], [1.664821, 3.938985, 23.79863], [1.664821, 3.938985, 31.445618], [1.664821, 3.938985, 39.092606], [4.477321, 3.656509, 24.390752], [4.477321, 3.656509, 32.03774], [4.477321, 3.656509, 39.684728], [4.354553, 4.077512, 0.296061], [0.537509, 5.276806, 26.006438], [0.537509, 5.276806, 33.653426], [0.537509, -0.348194, 41.300414], [2.520527, 2.464306, 26.006438], [2.520527, 2.464306, 33.653426], [2.520527, 2.464306, 41.300414], [1.393215, 1.126485, 28.214246], [1.393215, 1.126485, 35.861234], [1.393215, 1.126485, 43.508222], [4.205715, 0.844009, 27.622124], [4.205715, 0.844009, 35.269112], [4.205715, 0.844009, 42.9161], [1.664821, 3.938985, 28.214246], [1.664821, 3.938985, 35.861234], [1.664821, 3.938985, 43.508222], [4.477321, 3.656509, 27.622124], [4.477321, 3.656509, 35.269112], [4.477321, 3.656509, 42.9161], [5.333027, 5.131188, 22.182944], [5.333027, 5.131188, 29.829932], [5.333027, 5.131188, 37.47692], [5.333027, 5.131188, 45.123908], [3.350009, 2.318688, 29.829932], [3.350009, 2.318688, 37.47692], [3.350009, 2.318688, 45.123908], [0.122768, 5.203997, 24.094691], [0.122768, 5.203997, 31.741679], [0.122768, 5.203997, 39.388667], [2.935268, 2.391497, 24.094691], [2.935268, 2.391497, 31.741679], [2.935268, 2.391497, 39.388667], [2.8125, 2.8125, 0.0], [0.122768, 5.203997, 27.918185], [0.122768, 5.203997, 35.565173], [0.122768, 5.203997, 43.212161], [2.935268, 2.391497, 27.918185], [2.935268, 2.391497, 35.565173], [2.935268, 2.391497, 43.212161], [2.965152, 5.059561, 26.006438], [2.965152, 5.059561, 33.653426], [2.965152, 5.059561, 41.300414], [0.092884, 2.247061, 26.006438], [0.092884, 2.247061, 33.653426], [5.717884, 2.247061, 41.300414], [2.905384, 5.348433, 22.182944], [2.905384, 5.348433, 29.829932], [2.905384, -0.276567, 37.47692], [2.905384, -0.276567, 45.123908], [0.152652, 2.535933, 29.829932], [0.152652, 2.535933, 37.47692], [0.152652, 2.535933, 45.123908]]}, "structure_after_relaxing_A": {"symbols": ["O", "O", "O", "O", "O", "O", "O", "O", "O", "O", "O", "O", "O", "O", "O", "O", "O", "O", "O", "O", "O", "O", "O", "O", "O", "O", "O", "O", "O", "O", "O", "O", "O", "Al", "Al", "Al", "Sc", "Sc", "Sc", "Sc", "Sc", "Sc", "Sc", "Sc", "La", "La", "La", "Bi", "Bi", "Bi", "La", "La", "Bi", "Bi", "Bi", "O", "O", "O", "O", "O", "O", "O", "O", "O", "O", "O", "O", "O", "O", "O", "O", "O", "O", "O", "O", "O", "O", "O", "O", "O", "O", "O", "O", "O", "O", "O", "O", "O", "O", "O", "O", "O", "O", "O", "Ga", "Ga", "Ga", "Ga", "Ga", "Ga", "Ga", "Ga", "Ga", "Ga", "Ga", "Ga", "Ga", "La", "La", "La", "La", "La", "La", "La", "La", "La", "La", "La", "La", "La"], "cell": [[5.625, 0.0, 0.0], [0.0, 5.625, 0.0], [0.122768, -0.421003, 47.035655]], "positions": [[1.47262, 1.00852, 46.758059], [1.478271, 1.107872, 7.733268], [1.518041, 0.958423, 15.790007], [4.39527, 1.240108, 8.384214], [4.435393, 1.079772, 16.445688], [1.545001, 3.891293, 46.782427], [1.319015, 4.078708, 7.748837], [1.369324, 3.927564, 15.815047], [4.236015, 4.210944, 8.399783], [4.287961, 4.046804, 16.463849], [0.402605, 0.166318, 1.879643], [0.48497, 0.024047, 9.970085], [0.529647, -0.134737, 18.018552], [2.417466, 2.714294, 1.929524], [2.394579, 2.49632, 10.077834], [2.438469, 2.323202, 18.137794], [1.788127, 0.968399, 4.246271], [1.828635, 0.810127, 12.377073], [1.886957, 0.627896, 20.420044], [4.532041, 1.625723, 3.591144], [4.567803, 1.455682, 11.666705], [4.618922, 1.295814, 19.72773], [1.14803, 3.872271, 4.447962], [1.191126, 3.710042, 12.53287], [1.220957, 3.523948, 20.531365], [3.873908, 4.527722, 3.738689], [3.930294, 4.355597, 11.822503], [3.978434, 4.178276, 19.874205], [5.227607, 5.29771, 6.151324], [5.273959, 5.141676, 14.229491], [3.31188, 2.828787, 6.0332], [3.36435, 2.669404, 14.121741], [3.355507, 2.505848, 22.207133], [0.020228, -0.047933, 0.006485], [0.044643, 5.471908, 8.066525], [0.089583, 5.319739, 16.125603], [2.857143, 2.659408, 8.066525], [2.902425, 2.500856, 16.128043], [0.010924, 5.557036, 4.013102], [0.066964, 5.395362, 12.099788], [0.121617, 5.228143, 20.116428], [2.839308, 2.742199, 3.990881], [2.879464, 2.582862, 12.099788], [2.921825, 2.41132, 20.161228], [2.865225, 0.011053, 1.945443], [2.933111, 5.512424, 10.052162], [2.977419, 5.351003, 18.107913], [0.005718, 2.443754, 1.840081], [0.067998, 2.303257, 9.957469], [0.113787, 2.160007, 18.016084], [2.769116, 5.435955, 6.05351], [2.825818, 5.2783, 14.147413], [0.015724, 3.026136, 6.157919], [0.065931, 2.862467, 14.242107], [0.112274, 2.684192, 22.247095], [1.660747, 0.818726, 23.848491], [1.393215, 1.126485, 31.445618], [1.384507, 1.131969, 39.109041], [4.392282, 1.010751, 24.42405], [4.205715, 0.844009, 32.03774], [4.196229, 0.828731, 39.703975], [4.279802, 1.391484, 0.317271], [1.41538, 3.662069, 23.81003], [1.664821, 3.938985, 31.445618], [1.674173, 3.944901, 39.106542], [4.268978, 3.837001, 24.455332], [4.477321, 3.656509, 32.03774], [4.487398, 3.640724, 39.702739], [4.230293, 4.281761, 0.282868], [0.536295, 5.186299, 26.025936], [0.537509, 5.276806, 33.653426], [0.531477, -0.354479, 41.332818], [2.507117, 2.404348, 26.017557], [2.520527, 2.464306, 33.653426], [2.526835, 2.463669, 41.328781], [1.421324, 1.103898, 28.221678], [1.393215, 1.126485, 35.861234], [1.38289, 1.131057, 43.538658], [4.246742, 0.900197, 27.629519], [4.205715, 0.844009, 35.269112], [4.19154, 0.821485, 42.970709], [1.633772, 3.917574, 28.22581], [1.664821, 3.938985, 35.861234], [1.678699, 3.941207, 43.54993], [4.433579, 3.708137, 27.6427], [4.477321, 3.656509, 35.269112], [4.491918, 3.634947, 42.973249], [5.33629, 4.971436, 22.216894], [5.330348, 5.143861, 29.836708], [5.333027, 5.131188, 37.47692], [5.36301, 5.163451, 45.195362], [3.34957, 2.324368, 29.83613], [3.350009, 2.318688, 37.47692], [3.337192, 2.328644, 45.17781], [0.105397, 5.249754, 24.13403], [0.122768, 5.203997, 31.741679], [0.122843, 5.197103, 39.404987], [2.944953, 2.335359, 24.111084], [2.935268, 2.391497, 31.741679], [2.935757, 2.386249, 39.402637], [2.799667, 2.878504, 0.041487], [0.120128, 5.23509, 27.929294], [0.122768, 5.203997, 35.565173], [0.125869, 5.185144, 43.267394], [2.930937, 2.417816, 27.925464], [2.935268, 2.391497, 35.565173], [2.931738, 2.377106, 43.252706], [2.955032, 5.187592, 26.031002], [2.965152, 5.059561, 33.653426], [2.965014, 5.043933, 41.329216], [0.090491, 2.400472, 26.015729], [0.092884, 2.247061, 33.653426], [5.717031, 2.228527, 41.331591], [2.887228, 5.108151, 22.200001], [2.904949, 5.343062, 29.833932], [2.905384, -0.276567, 37.47692], [2.920055, -0.324609, 45.169727], [0.149458, 2.530135, 29.830934], [0.152652, 2.535933, 37.47692], [0.145569, 2.467906, 45.181868]]}}, "run_times": ["r²SCAN relaxation of a strained layer in the DFT code, 4 runs (20 atoms): 71 to 156 s each on 16 vCPUs (AMD EPYC, Intel Xeon).", "r²SCAN bands and permittivity of a strained layer in the DFT code, 2 runs (20 atoms): 62 to 407 s each on 16 vCPUs (AMD EPYC, Intel Xeon).", "r²SCAN, HSE06, dielectric-dependent hybrid and spin–orbit levels of a strained layer in the DFT code, 2 runs (20 atoms): 98 to 285 s each on 16 vCPUs (AMD EPYC, Intel Xeon).", "r²SCAN relaxation of the superlattice (120 atoms): 409 s on 16 vCPUs (Intel Xeon)."]}